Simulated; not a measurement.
{"formula": "Na2Fe3Cl8", "space_group": "R-3", "property": "relaxed structure and formation energy", "method": {"name": "r²SCAN+U (U = 2.5 eV on Fe)", "program": "dft", "known_error": "On oxides and halides with a U in our tests, it missed measured formation enthalpies by 0.03 eV per atom and volumes by 1% on average. Its competing phases and elements may have used any of our builds. Put on one zero, their energies agreed within 0.13 meV per atom in nine of ten, but about one magnetic run in fifty ended in another state."}, "notes": ["A learned potential took the relaxation's first steps, and DFT finished it. No distortion of lower symmetry was looked for, except any that an order of spins or orbitals brings, so the crystal may be unstable against one.", "The hull is built from a list of measured and predicted phases of these elements, in the same method. Most of those were relaxed by a learned potential and then loosely by DFT, which in a few left the potential's cell as it was.", "The energies of the metals with a U, and of O₂, F₂ and Cl₂, each have a shift that is fitted to measured formation enthalpies.", "A label such as Cl1 counts that element's sites, in the structure's order.", "The formation energy is relative to bcc Na, Fe's fitted energy and Cl₂'s fitted energy.", "Its gap is called direct or indirect in the zone of the magnetic cell, which is twice as large as the crystal's primitive cell and folds its bands.", "In our tests on five chlorides and bromides, the gap in r²SCAN with a U was up to 1.5 eV too narrow.", "r²SCAN+U can choose the wrong magnetic order, or give one to a crystal that really has none.", "With a U, an order of the d orbitals can distort a crystal far more than it really does."], "caution": "Some of these results are doubtful; see the notes after them.", "structure": {"cell": {"a": 7.317, "c": 19.52}, "sites": [["Na", "6c", 0, 0, 0.3411], ["Fe", "9d", 0.5, 0, 0.5], ["Cl", "6c", 0, 0, 0.096], ["Cl", "18f", 0.0158, 0.5004, 0.905]], "relaxed_in": "r²SCAN+U (U = 2.5 eV on Fe)", "before_relaxation": {"source": "a calculated one, made by putting other elements into a structure from the Materials Project or the Crystallography Open Database and relaxing it with the learned potential PET-OMat", "space_group": "R-3m", "cell": {"a": 7.247, "c": 19.788}, "sites": [["Na", "6c", 0, 0, 0.3404], ["Fe", "9d", 0.5, 0, 0.5], ["Cl", "6c", 0, 0, 0.0972], ["Cl", "18h", 0.1587, 0.8413, 0.2373]]}}, "values": {"formation_energy_eV_per_atom": -1.48, "energy_above_hull_meV_per_atom": 0, "band_gap_eV": 3.29, "gap_is_direct": false, "least_direct_gap_eV": 3.3, "density_g_per_cm3": 2.74, "volume_Å3_per_atom": 23.2, "magnetic_order": "antiferromagnetic", "kind_of_order_is_decided_in_this_method": false, "net_moment_μB_per_formula_unit": 0.0, "dimensions_of_bonding": 3, "is_polar": false, "nearest_neighbours_Å": {"Fe–Cl": 2.45, "Na–Cl": 2.79}, "neighbours": {"Na": "6 Cl (3 at 2.79 and 3 at 2.84 Å) [NaCl₆ trigonal prism]", "Fe": "6 Cl (2 at 2.45, 2 at 2.52 and 2 at 2.53 Å) [FeCl₆ octahedron, angles 85 to 95°]", "Cl1": "3 Fe at 2.52 Å", "Cl2": "2 Fe at 2.45 and 2.53 Å (94° apart) and 2 Na at 2.79 and 2.84 Å"}, "shortest_distances_of_other_pairs_Å": {"Fe–Fe": 3.66}, "lowest_mixture_of_other_formulas": [{"formula": "FeCl2", "space_group": "C2/m", "share_of_atoms": 0.615, "formation_energy_eV_per_atom": -1.209, "structure_is_from": "the Materials Project"}, {"formula": "Na6FeCl8", "space_group": "Fm-3m", "share_of_atoms": 0.385, "formation_energy_eV_per_atom": -1.914, "structure_is_from": "the Materials Project"}], "energy_above_that_mixture_meV_per_atom": 0}, "notes_on_the_results": {"notes": ["The crystal's relaxation began in space group R-3m with 13 atoms in the primitive cell, and didn't keep that symmetry.", "Through its 6 Cl, Na shares edges with 3 Na and 3 Fe, and corners with 6 Fe. Through its 6 Cl, Fe shares edges with 2 Na and 4 Fe, and corners with 4 Na.", "Another structure of this formula, one built by analogy with a form of Na₂Mn₃Cl₈, in space group R-3m, is level with the crystal, and has nearly the same volume.", "The magnetic order is undecided, since the lowest states are too close to rank with confidence.", "Occupations of the d shells' natural orbitals, out of 1 for each spin, with U = 2.5 eV on Fe: Fe, majority 1.00 × 5 and minority 0.99, 0.14, 0.08, 0.03 × 2.", "The electrons with a U may settle in several states, and this is the lowest that a search found in this cell. The orbitals with a U have less symmetry than the starting structure, and the atoms were free to follow."]}, "run_times": {"relaxation_and_ground_state": ["The learned potential PET-OMat, first guess at the structure, which DFT may not use (13 atoms): 12 s on 4 vCPUs (AMD EPYC).", "r²SCAN+U single point, 12 runs: from 6 s (13 atoms, 25 k-points, light settings) to 41 s (13 atoms, 50 k-points, spin-polarised) on 4 vCPUs (Intel Xeon), summing to 5.5 min.", "r²SCAN+U single point, 4 runs (26 atoms, 16 k-points, spin-polarised, light settings): 12 to 41 s each on 16 vCPUs, summing to 1.7 min.", "r²SCAN+U search for the lowest filling of the orbitals, 3 runs (spin-polarised, light settings): from 44 s (26 atoms, 4 k-points) to 3.9 min (13 atoms, 2×2×2 k-mesh) on 4 vCPUs (Intel Xeon), summing to 8.4 min.", "r²SCAN+U relaxation, 7 runs (spin-polarised): from 11 s (13 atoms, 50 k-points, 2 steps) to 47 s (26 atoms, 64 k-points, 2 steps) on 16 vCPUs, summing to 3.1 min.", "r²SCAN+U single point with band energies, 2 runs (26 atoms, 64 k-points, spin-polarised): 50 s (bands at 40 k-points) and 75 s (bands at 32 k-points) on 16 vCPUs (Intel Xeon).", "Together these used 2.8 vCPU-hours."]}}